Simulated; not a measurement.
{"formula": "Tl6BrCl5", "space_group": "C2/m", "property": "band gap", "method": {"name": "HSE06, without phonons or spin–orbit coupling, but for the values that name the coupling", "program": "dft", "known_error": "In our tests on ten halides of Tl or Pb, HSE06 without spin–orbit coupling missed the measured gap by 0.3 eV on average, either way."}, "notes": ["The change that spin–orbit coupling makes to the gap is from HSE06 made self-consistent with it.", "In our tests on five halides of Tl or Pb, HSE06's gap with the coupling was 0.4 to 1.0 eV narrower than the measured one.", "Coordinates of k are in the reciprocal axes of the conventional cell."], "values": {"band_gap_eV": 2.94, "gap_type": "direct", "valence_top_at": "Γ", "conduction_bottom_at": "Γ", "least_direct_gap_eV": 2.94, "band_gap_with_spin_orbit_eV": 2.73, "least_direct_gap_with_spin_orbit_eV": 2.73}, "structure": {"cell": {"a": 7.804, "b": 13.665, "c": 7.838, "beta": 109.86}, "sites": [["Tl", "4i", 0.2609, 0, 0.7507], ["Tl", "8j", 0.2425, 0.3292, 0.7432], ["Br", "2a", 0, 0, 0], ["Cl", "2d", 0, 0.5, 0.5], ["Cl", "4g", 0, 0.3278, 0], ["Cl", "4h", 0, 0.1583, 0.5]], "relaxed_in": "r²SCAN+rVV10", "starting_structure": "a calculated one from the Alexandria database"}, "ground_state": {"method": "r²SCAN+rVV10", "program": "dft", "energy_above_hull_meV_per_atom": 39, "band_gap_eV": 2.45, "band_gap_with_spin_orbit_eV": 2.23, "magnetic_order": "none"}, "notes_on_the_results": {"notes": ["The valence bands are as high at the zone-boundary point k = (0, 1, 0), to within 0.01 eV."]}, "run_times": {"this_property": ["HSE06 single point with band energies (12 atoms, 3×3×3 k-mesh, bands at 2 k-points): 37 s on 16 vCPUs (Intel Xeon).", "HSE06 single point (12 atoms, 12 k-points): 15 s on 16 vCPUs (Intel Xeon).", "HSE06+SOC single point (12 atoms, 12 k-points): 97 s on 16 vCPUs (Intel Xeon).", "Together these used 40 vCPU-minutes."]}}